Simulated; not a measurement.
{"formula": "SiC", "space_group": "P6_3mc", "property": "core-level binding energy in X-ray photoemission", "of": {"line": "Si 2p3/2"}, "method": {"name": "HSE06 without the valence electrons' spin–orbit coupling, with a core electron taken out of one atom in a supercell of 72 atoms, and the valence electrons relaxed (ΔSCF)", "program": "our DFT code", "known_error": "In our tests without moments, this calculation in HSE06 missed 25 measured lines of B to Ti by 0.45 eV on average, mostly on the low side."}, "notes": ["The hole leaves the supercell charged. Our DFT code adds 0.34 eV for its periodic images, with the electrons' permittivity of 6.5 to 6.8 that it gives in r²SCAN.", "Counted from the valence band's top, an energy tells as much of that top as of the atom's charge, and a spectrum that is counted from the Fermi level would lie higher.", "The energies are the calculation's own, with no measured line to set their scale. In the supercell, our DFT code's search for a lower state of the electrons was off. Satellites, vibrations and surfaces are left out.", "The remaining notes are on the crystal's structure and ground state.", "The gap in r²SCAN is typically 20 to 30% too narrow, by our tests."], "caution": "The crystal's structure or ground state is in some doubt; see the notes after the results.", "values": {"binding_energy_from_the_valence_band_top_eV": 98.94, "counted_from": "the valence band's top"}, "structure": {"cell": {"a": 3.075, "c": 5.048}, "sites": [["Si", "2b", "1/3", "2/3", 0], ["C", "2b", "1/3", "2/3", 0.3758]], "relaxed_in": "r²SCAN", "starting_structure": "a measured one from the Crystallography Open Database"}, "ground_state": {"method": "r²SCAN", "program": "our DFT code", "energy_above_hull_meV_per_atom": 0, "magnetic_order": "none"}, "notes_on_the_results": {"notes": ["The same calculation in plain r²SCAN gives 101.03 eV. Part of that difference is the core's own, and alike in all of the element's crystals.", "The remaining notes are on the crystal's structure and ground state.", "Another structure of this formula is level with the crystal within the error of its estimate. The estimate rests on a stored DFT result in VASP's r²SCAN, shifted by a fit to the scale of our DFT code's r²SCAN. Only the shift depends on a structure that a learned potential relaxed."]}, "run_times": {"this_property": ["Our DFT code, HSE06 single point (4 atoms, 144 k-points): 5 s on 16 vCPUs (AMD EPYC).", "Our DFT code, r²SCAN DFPT permittivity and Born charges with their ground state (4 atoms, 600 k-points, further k-points of its own for the field's response): 9 s on 4 vCPUs (AMD EPYC).", "pydefect, image-charge correction: 2 s on 4 vCPUs (AMD EPYC).", "Our DFT code, HSE06 ΔSCF core-level binding energy from a ground state and a spin-polarised core-hole run (72 atoms, 2×2×2 k-mesh): 6.0 min on 16 vCPUs (AMD EPYC).", "Our DFT code, r²SCAN single point (4 atoms, 144 k-points): 4 s on 4 vCPUs (AMD EPYC).", "Our DFT code, r²SCAN ΔSCF core-level binding energy from a ground state and a spin-polarised core-hole run (72 atoms, 2×2×2 k-mesh): 24 s on 16 vCPUs (AMD EPYC).", "Together these used 1.7 vCPU-hours."]}}